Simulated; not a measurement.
{"formula": "Y5Ge3", "space_group": "P6_3/mcm", "property": "plasma frequency and Fermi velocity", "method": {"name": "r²SCAN", "program": "The DFT code and BoltzTraP2 26.3.1", "known_error": "In our tests on 28 metals, its plasma frequencies missed the measured ones by 13% in the median and were mostly too high, most of all in the magnets Fe and FeSn, at 1.7 and 2.6 times the measured."}, "notes": ["BoltzTraP2 interpolated the bands from 128 irreducible k-points. The sums over the Fermi surface are at 300 K, without spin–orbit coupling. The plasma frequency is Drude's, unscreened. All electrons are taken to have one mean free path λ, which isn't calculated. Correlations that make electrons heavier are left out."], "structure": {"cell": {"a": 8.496, "c": 6.442}, "sites": [["Y", "4d", "1/3", "2/3", 0], ["Y", "6g", 0.2429, 0, 0.25], ["Ge", "6g", 0.6069, 0, 0.25]], "relaxed_in": "r²SCAN", "starting_structure": "a calculated one from the Materials Project"}, "values": {"plasma_frequency_eV": 1.64, "rms_fermi_velocity_1e5_m_per_s": 2.24, "resistivity_times_mean_free_path_1e-16_ohm_m2": 44.0, "lowest_plasma_frequency_eV": 1.56, "highest_plasma_frequency_eV": 1.77, "resistivity_times_mean_free_path_along_best_axis_1e-16_ohm_m2": 32.8, "resistivity_times_mean_free_path_along_worst_axis_1e-16_ohm_m2": 53.1}, "ground_state": {"method": "r²SCAN", "program": "dft", "energy_above_hull_meV_per_atom": 0, "magnetic_order": "none"}, "notes_on_the_results": {"notes": ["The plasma frequency is 1.56 eV in the ab plane and 1.77 along c, with a root mean square of 1.64.", "The resistivity times λ is 53.1 × 10⁻¹⁶ Ω m² in the ab plane and 32.8 along c, with a harmonic mean of 44.0."]}, "run_times": {"this_property": ["r²SCAN single point with band energies, 5 runs (16 atoms, 150 k-points): from 13 s (bands at 28 k-points) to 71 s (bands at 320 k-points) on 16 vCPUs (AMD EPYC), summing to 3.0 min.", "BoltzTraP2, band interpolation and Boltzmann transport, 3 runs (16 atoms, 7 bands): from 2 s (28 irreducible k-points) to 3 s (128 irreducible k-points) on 4 vCPUs (AMD EPYC), summing to 8 s.", "Together these used 49 vCPU-minutes."]}}